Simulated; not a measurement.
{"formula": "KAgCeBr6", "space_group": "P-31c", "property": "electric field gradients and quadrupole couplings", "method": {"name": "r²SCAN+rVV10", "program": "dft", "known_error": "In our tests on 74 crystals, 83 quadrupole couplings of various elements lay typically 10% from the measured ones, and within 25% four times in five, though small ones can be far off."}, "notes": ["The gradients are for atoms at rest. Vzz is the tensor's principal value of largest size. A coupling is the size of eQVzz/h, for the isotope's tabulated quadrupole moment Q (Stone, IAEA, INDC(NDS)-0833, 2021).", "Spin–orbit coupling is left out, which can move the gradients at and beside Ce. In our tests it moved some heavy elements' by next to nothing, and Bi's in Bi₂Se₃ by over half.", "The remaining notes are on the crystal's structure and ground state.", "r²SCAN leaves the 4f electron of trivalent Ce at the Fermi level, which can make an insulator a metal. A partly filled 4f shell has several states in r²SCAN, and a calculation can end in one that is up to 0.1 eV per atom above the lowest.", "r²SCAN+rVV10 puts Cu's and Ag's filled d levels too high, so such a compound's gap is typically 1 to 2 eV too narrow, and can close."], "caution": "The crystal's structure or ground state is in some doubt; see the notes after the results.", "values": {"sites": {"K": {"Vzz_1e21_V_per_m2": -0.171, "asymmetry": 0.0, "isotope": "39K", "quadrupole_coupling_size_MHz": 0.249, "highest_NQR_line_MHz": 0.124}, "Ag": {"Vzz_1e21_V_per_m2": 0.49, "asymmetry": 0.0}, "Ce": {"Vzz_1e21_V_per_m2": null}, "Br": {"Vzz_1e21_V_per_m2": -9.03, "asymmetry": 0.16, "Vzz_axis": "at 88° to its shortest bond (to Ce)", "isotope": "79Br", "quadrupole_coupling_size_MHz": 67.4, "highest_NQR_line_MHz": 33.8}}}, "structure": {"cell": {"a": 7.185, "c": 13.963}, "sites": [["K", "2b", 0, 0, 0], ["Ag", "2c", "1/3", "2/3", 0.25], ["Ce", "2d", "2/3", "1/3", 0.25], ["Br", "12i", 0.0055, 0.3672, 0.6321]], "relaxed_in": "r²SCAN+rVV10", "starting_structure": "a calculated one from the Alexandria database"}, "ground_state": {"method": "r²SCAN+rVV10", "program": "dft", "energy_above_hull_meV_per_atom": 32, "magnetic_order": "none"}, "notes_on_the_results": {"notes": ["In 10²¹ V/m², Vzz comes out as −3.1 (asymmetry 0.00) at Ce. That isn't given as a value, since the f shell may be partly filled, and this calculation can't be relied on for which of its orbitals are filled.", "By Löwdin's projections, Br's p orbital along the axis of Vzz holds 1.87 electrons, and the two across it 1.77 each on average. These counts move charge from anions to cations, so they compare only between sites with like neighbours, and to about 0.03 electron. In our tests an imbalance of under 0.2 electron followed the gradient poorly.", "The remaining notes are on the crystal's structure and ground state.", "Its Ce comes out tetravalent, with no moment, which is doubtful in a compound without N, O, F or Cl: in our tests Ce was trivalent in all 30 such compounds that had a gap and a measured structure, though most of their formulas ask for that. So the real crystal, if it exists, may have moments on Ce, and then a narrower gap or none, whatever the method's usual error."]}, "run_times": {"this_property": ["r²SCAN+rVV10 single point with electric field gradients (18 atoms, 75 k-points): 38 s on 16 vCPUs (Intel Xeon).", "r²SCAN+rVV10 single point (18 atoms, 75 k-points): 40 s on 16 vCPUs (Intel Xeon).", "Together these used 21 vCPU-minutes."]}}